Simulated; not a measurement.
{"formula": "Mg2Ag9Zn", "space_group": "P4/mmm", "property": "plasma frequency and Fermi velocity", "method": {"name": "r²SCAN", "program": "The DFT code and BoltzTraP2 26.3.1", "known_error": "In our tests on 28 metals, its plasma frequencies missed the measured ones by 13% in the median and were mostly too high, most of all in the magnets Fe and FeSn, at 1.7 and 2.6 times the measured."}, "notes": ["BoltzTraP2 interpolated the bands from 1656 irreducible k-points. The sums over the Fermi surface are at 300 K, without spin–orbit coupling. The plasma frequency is Drude's, unscreened. All electrons are taken to have one mean free path λ, which isn't calculated. Correlations that make electrons heavier are left out."], "values": {"plasma_frequency_eV": 8.29, "rms_fermi_velocity_1e5_m_per_s": 12.9, "resistivity_times_mean_free_path_1e-16_ohm_m2": 9.5, "lowest_plasma_frequency_eV": 8.24, "highest_plasma_frequency_eV": 8.38, "resistivity_times_mean_free_path_along_best_axis_1e-16_ohm_m2": 9.47, "resistivity_times_mean_free_path_along_worst_axis_1e-16_ohm_m2": 9.56}, "structure": {"cell": {"a": 4.095, "c": 12.273}, "sites": [["Mg", "2g", 0, 0, 0.3305], ["Ag", "1c", 0.5, 0.5, 0], ["Ag", "2e", 0, 0.5, 0.5], ["Ag", "2h", 0.5, 0.5, 0.3301], ["Ag", "4i", 0, 0.5, 0.1614], ["Zn", "1a", 0, 0, 0]], "relaxed_in": "r²SCAN", "starting_structure": "a calculated one from the Alexandria database"}, "ground_state": {"method": "r²SCAN", "program": "dft", "energy_above_hull_meV_per_atom": 8, "magnetic_order": "none"}, "notes_on_the_results": {"notes": ["The plasma frequency is 8.24 eV in the ab plane and 8.38 along c, with a root mean square of 8.29. On their own k-mesh, these sums have 0.27 states per eV and atom at the Fermi level.", "The resistivity times λ is 9.47 × 10⁻¹⁶ Ω m² in the ab plane and 9.56 along c, with a harmonic mean of 9.50."]}, "run_times": {"this_property": ["r²SCAN single point with band energies (12 atoms, 256 k-points, bands at 50 k-points): 45 s on 4 vCPUs (Intel Xeon).", "r²SCAN single point with band energies, 10 runs (12 atoms, 256 k-points): from 8 s (bands at 112 k-points) to 43 s (bands at 320 k-points) on 16 vCPUs, summing to 3.5 min.", "BoltzTraP2, band interpolation and Boltzmann transport, 5 runs (12 atoms, 8 bands): from 15 s (112 irreducible k-points) to 30 s (1,656 irreducible k-points) on 4 vCPUs (AMD EPYC), summing to 96 s.", "Together these used 66 vCPU-minutes."]}}